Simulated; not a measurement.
{"formula": "CrTaO4", "space_group": "Cmmm", "property": "refractive index and optical absorption", "method": {"name": "r²SCAN+U by independent particles, moved to HSE06's gap, without excitons, local fields, phonons or spin–orbit coupling", "program": "dft", "known_error": "We have no test on magnets, and in our tests on 54 other crystals with direct gaps over 1.2 eV, it missed the refractive index measured below the gap by 3% on average."}, "notes": ["In a magnet one shift for all transitions is crude, and those within an ion's own shell, which colour many such crystals, are missing.", "The onsets share the error of HSE06's gap. In our tests on 44 magnetic insulators of 3d metals, HSE06 missed the measured gap, mostly an edge of absorption, by 0.7 eV on average, and was usually too wide.", "The remaining notes are on the crystal's structure and ground state.", "In our tests on oxides, the gap in r²SCAN with a U missed measured ones by 0.5 eV on average, and was about as often too wide as too narrow.", "r²SCAN+U can choose the wrong magnetic order, or give one to a crystal that really has none."], "caution": "Some of these results are doubtful; see the notes after them.", "structure": {"cell": {"a": 6.471, "b": 6.583, "c": 3.06}, "sites": [["Cr", "2a", 0, 0, 0], ["Ta", "2c", 0.5, 0, 0.5], ["O", "4h", 0.1968, 0, 0.5], ["O", "4i", 0, 0.3051, 0]], "relaxed_in": "r²SCAN+U (U = 1 eV on Cr)", "starting_structure": "a calculated one from the Alexandria database"}, "values": {"refractive_index_at_long_wavelengths": 2.22, "electronic_permittivity": 4.93, "refractive_index_at_589_nm": 2.29, "refractive_index_at_589_nm_by_polarisation": {"along a": 2.38, "along b": 2.12, "along c": 2.35}, "birefringence_at_long_wavelengths": 0.221, "birefringence_at_589_nm": 0.251, "abbe_number": null, "onset_of_direct_absorption_at_1_per_μm_eV": 3.87, "onset_above_band_gap_eV": 1.18, "onset_of_direct_absorption_at_10_per_μm_eV": 4.58, "direct_absorption_at_589_nm_per_μm": 0, "efficiency_of_an_ideal_solar_cell_0.5_μm_thick_by_direct_absorption_percent": 0.3}, "ground_state": {"method": "r²SCAN+U", "program": "dft", "energy_above_hull_meV_per_atom": 24, "magnetic_order": "antiferromagnetic"}, "notes_on_the_results": {"notes": ["Every transition is moved up by 1.31 eV, which makes the least direct gap 2.72 eV, as in HSE06. The band gap in HSE06 is 2.68 eV, and without phonons nothing is absorbed between the two.", "The transition across r²SCAN+U's least direct gap is forbidden or nearly so: its Kane energy 2|p|²/m is under 0.01 eV. The first transition at that point whose mean Kane energy is 1 eV or more lies 2.26 eV higher.", "Direct absorption that is under 1 per μm, but can still matter in a thick piece, begins at the least direct gap of 2.72 eV.", "Some polarisation reaches 1 per μm at 3.83 eV, and at 4.33 eV all of them do, a spread of 0.49 eV. By axis, it is first reached at 4.33 eV along a, 3.93 eV along b and 3.83 eV along c.", "Up to 10 eV, the mean ε₂, smoothed by 0.1 eV, has a peak of 7.4 at 6.7 eV.", "The mean index rises by 0.0520 from 656 to 486 nm, for an Abbe number of 24.8, which doesn't count, since the crystal absorbs at or near those wavelengths.", "Sunlight (AM1.5G) offers 4.2 mA/cm² above the band gap of 2.68 eV, of which a film 500 nm thick on a mirror, with no reflection at its front, absorbs 0.1. With only the radiative loss of a perfect absorber with that gap, a film's efficiency would be 0.3%.", "The order of its spins splits polarisations that the given structure makes alike, so the spread of the onsets is unsure, and the birefringence may owe something to that order.", "The remaining notes are on the crystal's structure and ground state.", "The crystal lies 24 meV per atom above another structure of this formula, one from the Materials Project in space group I4_1md."]}, "run_times": {"this_property": ["HSE06 single point with band energies (12 atoms, 70 k-points, bands at 6 k-points, spin-polarised): 21 s on 16 vCPUs (AMD EPYC).", "r²SCAN+U single point with independent-particle optics (12 atoms, 288 k-points, 72-point k-mesh for the optics, 103 bands, k·p interpolation between the k-points, spin-polarised): 44 s on 16 vCPUs (AMD EPYC).", "r²SCAN+U single point with independent-particle optics (12 atoms, 288 k-points, 1 k-point for the optics, 36 empty bands, spin-polarised): 17 s on 16 vCPUs (Intel Xeon).", "Together these used 22 vCPU-minutes."]}}